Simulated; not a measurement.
{"formula": "Sn2TeSe3", "space_group": "Pm", "property": "refractive index and optical absorption", "method": {"name": "r²SCAN+rVV10 by independent particles, moved to HSE06's gap, without excitons, local fields, phonons or spin–orbit coupling", "program": "dft", "known_error": "In our tests on 54 crystals with direct gaps over 1.2 eV, it missed the refractive index measured below the gap by 3% on average, while Abbe numbers were about a quarter too high, and absorption near the edge was often only half the measured."}, "notes": ["Coordinates of k are in the reciprocal axes of the conventional cell."], "caution": "Some of these results are doubtful; see the notes after them.", "structure": {"cell": {"a": 6.366, "b": 3.909, "c": 6.744, "beta": 90.17}, "sites": [["Sn", "1a", 0, 0, 0], ["Sn", "1b", 0.0086, 0.5, 0.5063], ["Te", "1a", 0.7233, 0, 0.3393], ["Se", "1a", 0.2522, 0, 0.6741], ["Se", "1b", 0.2475, 0.5, 0.1677], ["Se", "1b", 0.7596, 0.5, 0.832]], "relaxed_in": "r²SCAN+rVV10", "starting_structure": "a calculated one from the Open Quantum Materials Database"}, "values": {"refractive_index_at_long_wavelengths": 3.44, "electronic_permittivity": 11.8, "refractive_index_at_589_nm": 3.72, "refractive_index_at_589_nm_by_polarisation": {"along a": 3.67, "along b": 3.75, "along c": 3.79}, "birefringence_at_long_wavelengths": 0.168, "birefringence_at_589_nm": 0.115, "abbe_number": null, "onset_of_direct_absorption_at_1_per_μm_eV": 0.76, "onset_above_band_gap_eV": 0.36, "onset_of_direct_absorption_at_10_per_μm_eV": 1.69, "direct_absorption_at_589_nm_per_μm": 22, "efficiency_of_an_ideal_solar_cell_0.5_μm_thick_by_direct_absorption_percent": 7.4}, "ground_state": {"method": "r²SCAN+rVV10", "program": "dft", "energy_above_hull_meV_per_atom": 31, "magnetic_order": "none"}, "notes_on_the_results": {"notes": ["Every transition is moved up by 0.30 eV, which makes the least direct gap 0.59 eV, as in HSE06. The band gap in HSE06 is 0.39 eV, and without phonons nothing is absorbed between the two.", "The transition across r²SCAN+rVV10's least direct gap, at a point near k = (0.33, 0, 0.1), is weak: its Kane energy 2|p|²/m is 0.16 eV, as a mean over polarisations. The first transition at that point whose mean Kane energy is 1 eV or more lies 2.75 eV higher.", "Some polarisation reaches 1 per μm at 0.60 eV, and at 1.26 eV all of them do, a spread of 0.66 eV. The first polarisation lies along b and the last at 28° from c, 90° apart.", "Up to 8 eV, the mean ε₂, smoothed, has peaks of 9.0 at 2.6 eV and 16 at 5.3 eV.", "Light of 589 nm lies above the direct gap, so the index there is the real part of a complex one, which we haven't tested and which can change fast with the wavelength. The mean index doesn't rise from 656 nm to 486, where it is 3.90 and 3.57, so it has no Abbe number.", "Sunlight (AM1.5G) offers 67.0 mA/cm² above the band gap of 0.39 eV, of which a film 500 nm thick on a mirror, with no reflection at its front, absorbs 54.6 by direct transitions. With only the radiative loss of a perfect absorber with that gap, a film's efficiency would be 7.4%. That is as uncertain as the absorption near the edge.", "The shift exceeds the gap that it corrects, so the strength of the absorption near the edge is uncertain. Local fields would lower the index and the absorption most for light polarised perpendicular to its layers. In our tests on four layered semiconductors, that index less the one within the layers was 0.2 to 0.6 too high, so a large birefringence may be half the real one, and a small one many times too small or of the wrong sign. If p, d or f levels of Te form a band edge, spin–orbit coupling mixes them, which can brighten a weak or forbidden transition, though not one that parity forbids, and can shrink the spread between polarisations.", "Spin–orbit coupling, which is left out, narrows the least direct gap by 0.08 eV, and may move the onsets by as much.", "The onsets share the error of HSE06's gap. In our tests on 27 semiconductors to which it gave under 1 eV, HSE06 missed the measured gap by 0.2 eV on average.", "The remaining notes are on the crystal's structure and ground state.", "In r²SCAN+rVV10, a gap as narrow as this crystal's is often half the real one, or less."]}, "run_times": {"this_property": ["HSE06 single point with band energies, 3 runs (6 atoms, 105 k-points): from 29 s (bands at 8 k-points) to 44 s (bands at 14 k-points) on 16 vCPUs (AMD EPYC), summing to 1.9 min.", "r²SCAN+rVV10 single point with independent-particle optics, 2 runs (6 atoms, 192 k-points): 34 s (1 k-point for the optics, 9 empty bands) and 8.1 min (31 empty bands) on 4 vCPUs (AMD EPYC).", "Together these used 65 vCPU-minutes."]}}